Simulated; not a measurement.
{"series": "H₂ through sheets with a six-atom hole (one ring) whose 6 rim atoms each carry one H", "what_changes": "the sheet", "about": "These values are gathered from the members' own records, and the series may have further members that aren't given here. A pair of members is compared in the methods that have both. The methods disagree on it if two put it in opposite orders, each by more than any stated margin, and it's otherwise too close to tell if one is within that margin. Signs are counted likewise. A percentage is null where the mean size is within the margin. Agreement between methods doesn't show that they're right.", "quantities": [{"quantity": "the highest saddle on the lowest way through that was found, over the free gas and the empty sheet (negative where it's no barrier to a molecule that comes from the gas), in eV", "methods_and_checks": ["Plane-wave PAW DFT in VASP 6.6.1, on a neutral, free-standing sheet. r²SCAN+rVV10 (in TaS₂ and NbS₂, rev-vdW-DF2) relaxed the minima and paths, which the learned potential PET-MAD-S 1.6 proposed, and the other functionals are single points at its structures. Energies are static, with no zero-point terms. This kind missed four of its five marks against measurements, in r²SCAN+rVV10, one of them only for want of two rates. The barriers out of bilayer silica's cage for Ar, Kr and Xe are 1% under, 11% over and 22% over those that we infer from release temperatures on Ru (Zhong et al., Adv. Funct. Mater. 29, 1806583), so their rise from Ar to Xe is 57% too steep. Ten wells on graphene are 19% deeper in all than values scaled from graphite's, and neon's twice as deep. Three wells' heights are within 4%. Of twelve measured limits on rates through perfect sheets, ten are met, and for two we have no rate. We found no measured barrier for a known vacancy, boundary or hole, so those are unchecked. The search can miss a lower path or minimum. Eight random cases were searched again, harder and from another seed: seven gave the same within 2 meV, and one a top 16% higher. In cells 1.8 times as large, three cases on graphene and h-BN had tops and wells within 7%. The other functionals are at the main one's lattice constant, so part of their spread is strain. In graphene and h-BN, RPBE gains about 0.8 eV for each Å by which the sheet's bonds lengthen in all, which can be most of a low barrier, and rev-vdW-DF2 a third of that. On the chalcogenides that turns the relaxations' noise into up to 0.01 eV, or all of helium's well. "], "members": [{"member": "graphene", "r²SCAN+rVV10": 0.56, "HSE06+D3(BJ)": 0.55, "rev-vdW-DF2": 0.62, "RPBE+D3(0)": 0.54}, {"member": "monolayer h-BN", "note": "At the top the sheet's bonds are 0.21 Å longer in all than when it is empty. By a fit across our cases, that alone lowers RPBE+D3(0)'s value by about 0.2 eV, as the sheet isn't at its own lattice constant, so the spread here isn't that of the fully relaxed methods.", "r²SCAN+rVV10": 0.64, "HSE06+D3(BJ)": 0.66, "rev-vdW-DF2": 0.62, "RPBE+D3(0)": 0.47}], "agreement": {"margin": 0.05, "all methods": {"on_each_member's_sign": {"agree": 2, "disagree": 0}, "on_each_pair's_order": {"agree": 0, "disagree": 1}}, "HSE06+D3(BJ) against r²SCAN+rVV10": {"on_each_member's_sign": {"agree": 2, "disagree": 0}, "on_each_pair's_order": {"agree": 1, "disagree": 0}, "mean_difference": 0.005, "mean_absolute_difference_as_percent_of_the_mean_size": 2.5, "mean_absolute_difference_in_changes_between_members_as_percent_of_their_mean_size": 37.5}, "rev-vdW-DF2 against r²SCAN+rVV10": {"on_each_member's_sign": {"agree": 2, "disagree": 0}, "on_each_pair's_order": {"agree": 0, "disagree": 0, "too_close_to_tell": 1}, "mean_difference": 0.02, "mean_absolute_difference_as_percent_of_the_mean_size": 6.7, "mean_absolute_difference_in_changes_between_members_as_percent_of_their_mean_size": 100.0}, "RPBE+D3(0) against r²SCAN+rVV10": {"on_each_member's_sign": {"agree": 2, "disagree": 0}, "on_each_pair's_order": {"agree": 0, "disagree": 1}, "mean_difference": -0.095, "mean_absolute_difference_as_percent_of_the_mean_size": 15.8, "mean_absolute_difference_in_changes_between_members_as_percent_of_their_mean_size": 187.5}}}, {"quantity": "the lowest unbonded minimum that was found at the opening before any hump of the way through, from above, over the free gas and the empty sheet (negative where it binds), in eV", "methods_and_checks": ["Plane-wave PAW DFT in VASP 6.6.1, on a neutral, free-standing sheet. r²SCAN+rVV10 (in TaS₂ and NbS₂, rev-vdW-DF2) relaxed the minima and paths, which the learned potential PET-MAD-S 1.6 proposed, and the other functionals are single points at its structures. Energies are static, with no zero-point terms. This kind missed four of its five marks against measurements, in r²SCAN+rVV10, one of them only for want of two rates. The barriers out of bilayer silica's cage for Ar, Kr and Xe are 1% under, 11% over and 22% over those that we infer from release temperatures on Ru (Zhong et al., Adv. Funct. Mater. 29, 1806583), so their rise from Ar to Xe is 57% too steep. Ten wells on graphene are 19% deeper in all than values scaled from graphite's, and neon's twice as deep. Three wells' heights are within 4%. Of twelve measured limits on rates through perfect sheets, ten are met, and for two we have no rate. We found no measured barrier for a known vacancy, boundary or hole, so those are unchecked. The search can miss a lower path or minimum. Eight random cases were searched again, harder and from another seed: seven gave the same within 2 meV, and one a top 16% higher. In cells 1.8 times as large, three cases on graphene and h-BN had tops and wells within 7%. The other functionals are at the main one's lattice constant, so part of their spread is strain. In graphene and h-BN, RPBE gains about 0.8 eV for each Å by which the sheet's bonds lengthen in all, which can be most of a low barrier, and rev-vdW-DF2 a third of that. On the chalcogenides that turns the relaxations' noise into up to 0.01 eV, or all of helium's well. "], "members": [{"member": "graphene", "r²SCAN+rVV10": -0.074, "HSE06+D3(BJ)": -0.083, "rev-vdW-DF2": -0.068, "RPBE+D3(0)": -0.093}, {"member": "monolayer h-BN", "r²SCAN+rVV10": -0.045, "HSE06+D3(BJ)": -0.046, "rev-vdW-DF2": -0.054, "RPBE+D3(0)": -0.074}], "agreement": {"margin": 0.02, "all methods": {"on_each_member's_sign": {"agree": 2, "disagree": 0}, "on_each_pair's_order": {"agree": 0, "disagree": 0, "too_close_to_tell": 1}}, "HSE06+D3(BJ) against r²SCAN+rVV10": {"on_each_member's_sign": {"agree": 2, "disagree": 0}, "on_each_pair's_order": {"agree": 1, "disagree": 0}, "mean_difference": -0.005, "mean_absolute_difference_as_percent_of_the_mean_size": 8.4, "mean_absolute_difference_in_changes_between_members_as_percent_of_their_mean_size": 27.6}, "rev-vdW-DF2 against r²SCAN+rVV10": {"on_each_member's_sign": {"agree": 2, "disagree": 0}, "on_each_pair's_order": {"agree": 0, "disagree": 0, "too_close_to_tell": 1}, "mean_difference": -0.0015, "mean_absolute_difference_as_percent_of_the_mean_size": 12.6, "mean_absolute_difference_in_changes_between_members_as_percent_of_their_mean_size": 51.7}, "RPBE+D3(0) against r²SCAN+rVV10": {"on_each_member's_sign": {"agree": 2, "disagree": 0}, "on_each_pair's_order": {"agree": 0, "disagree": 0, "too_close_to_tell": 1}, "mean_difference": -0.024, "mean_absolute_difference_as_percent_of_the_mean_size": 40.3, "mean_absolute_difference_in_changes_between_members_as_percent_of_their_mean_size": 34.5}}}]}